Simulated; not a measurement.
{"formula": "SrAcAgSe3", "space_group": "P2_1/m", "property": "electric field gradients and quadrupole couplings", "method": {"name": "r²SCAN+rVV10", "program": "dft", "known_error": "In our tests on 74 crystals, 83 quadrupole couplings of various elements lay typically 10% from the measured ones, and within 25% four times in five, though small ones can be far off."}, "notes": ["The gradients are for atoms at rest. Vzz is the tensor's principal value of largest size. A coupling is the size of eQVzz/h, for the isotope's tabulated quadrupole moment Q (Stone, IAEA, INDC(NDS)-0833, 2021). A site's number counts its element's sites in the structure's order.", "We haven't compared a gradient at Ac with measurement, so the known error doesn't cover it.", "The values leave out spin–orbit coupling.", "The remaining notes are on the crystal's structure and ground state.", "r²SCAN+rVV10 puts Cu's and Ag's filled d levels too high, so such a compound's gap is typically 0.6 to 1.1 eV too narrow, and can close."], "values": {"sites": {"Ag": {"Vzz_1e21_V_per_m2": 2.92, "asymmetry": 0.11}, "Sr": {"Vzz_1e21_V_per_m2": -1.87, "asymmetry": 0.08, "Vzz_axis": "along b", "isotope": "87Sr", "quadrupole_coupling_size_MHz": 13.8, "highest_NQR_line_MHz": 2.3}, "Ac": {"Vzz_1e21_V_per_m2": -6.05, "asymmetry": 0.11}, "Se1": {"Vzz_1e21_V_per_m2": 9.82, "asymmetry": 0.14}, "Se2": {"Vzz_1e21_V_per_m2": -2.76, "asymmetry": 0.43}, "Se3": {"Vzz_1e21_V_per_m2": -15.5, "asymmetry": 0.39}}}, "structure": {"cell": {"a": 8.952, "b": 4.312, "c": 9.375, "beta": 100.81}, "sites": [["Ag", "2e", 0.0846, 0.25, 0.0759], ["Sr", "2e", 0.1749, 0.25, 0.7245], ["Ac", "2e", 0.6683, 0.25, 0.681], ["Se", "2e", 0.0953, 0.25, 0.3651], ["Se", "2e", 0.5832, 0.25, 0.3406], ["Se", "2e", 0.7688, 0.25, 0.0123]], "relaxed_in": "r²SCAN+rVV10", "starting_structure": "a calculated one from the Alexandria database"}, "ground_state": {"method": "r²SCAN+rVV10", "program": "dft", "energy_above_hull_meV_per_atom": 64, "magnetic_order": "none"}, "run_times": {"this_property": ["r²SCAN+rVV10 single point with electric field gradients (12 atoms, 120 k-points): 18 s on 16 vCPUs (Intel Xeon)."]}}